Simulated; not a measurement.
{"formula": "SiC", "space_group": "P6_3mc", "property": "point defect", "of": {"defect": "B on C's site", "site": ["C", "2b", "1/3", "2/3", 0.0418]}, "method": {"name": "HSE06 supercell at one k-point, with the atoms relaxed from where r²SCAN left them after a search in PBEsol, and corrected for its size, with r²SCAN's changes of energy in a larger supercell of 228 atoms", "program": "VASP 6.6.1, with our DFT code for the band gap and the permittivities, and pydefect 0.10.1 for the correction", "known_error": "Only two deep acceptors' levels were checked, which were 0.06 and 0.13 eV deeper than measured; those tests had no larger supercell and no relaxation in the hybrid."}, "notes": ["Only the nearest neighbours are listed, so longer bonds may be left out. An element's sites are numbered in the order in which the structure lists them.", "The remaining notes are on the crystal's structure and ground state.", "The gap in r²SCAN is typically 20 to 30% too narrow, by our tests."], "caution": "Some of these results are doubtful; see the notes after them.", "values": {"host_band_gap_eV": 2.92, "stable_charges": null, "transition_levels": [{"charges": "+1/0", "above_valence_band_eV": null, "below_conduction_band_eV": null}, {"charges": "0/-1", "above_valence_band_eV": 0.74, "below_conduction_band_eV": 2.18}], "capture_of_a_carrier": {"charge_before": 0, "captures": "electron", "zero_phonon_line_eV": 2.18, "relaxation_energy_eV": 0.48, "mean_phonon_energy_meV": 89, "huang_rhys_factor": null, "classical_barrier_to_nonradiative_capture_eV": null, "emission_peak_if_radiative_eV": 1.7, "emission_width_at_300_K_eV": 0.5}}, "measured": ["Measured on SiC (6H, P63mc): defect level above the valence band 0.723 eV (for B, acceptor).", "Measured on SiC (6H, P63mc): defect level above the valence band 0.35 eV (for B, acceptor).", "Measured on SiC (6H, P63mc): defect level above the valence band 0.35 eV (for B, shallow acceptor).", "Measured on SiC (6H, P63mc): defect level above the valence band 723 meV (for B, acceptor, cubic site c1).", "Measured on SiC (6H, P63mc): defect level above the valence band 700 meV (for B, acceptor)."], "structure": {"cell": {"a": 3.078, "c": 15.106}, "sites": [["Si", "2a", 0, 0, 0], ["Si", "2b", "1/3", "2/3", 0.1668], ["Si", "2b", "1/3", "2/3", 0.8333], ["C", "2a", 0, 0, 0.3746], ["C", "2b", "1/3", "2/3", 0.0418], ["C", "2b", "1/3", "2/3", 0.7083]], "relaxed_in": "r²SCAN", "starting_structure": "a measured one from the Crystallography Open Database"}, "ground_state": {"method": "r²SCAN", "program": "our DFT code", "energy_above_hull_meV_per_atom": 0, "magnetic_order": "none"}, "notes_on_the_results": {"notes": ["Charges from +1 to −1 were calculated, in a supercell of 108 atoms whose images lie 9.2 Å apart. There, at one mean-value k-point, away from Γ, VASP relaxed 27 defect structures with PBEsol, and then, with r²SCAN, the best at each charge that the defect held. A relaxation stops, often at its first step in the second functional, once it is predicted to gain under 4 meV more in the first or 8 meV in the second, and that gain is counted. One that runs out of steps may have up to 50 meV left. The size correction (after Kumagai and Oba) uses a static permittivity of 9.8 to 10.2 by axis. Each of three sites of C had its own search through the charges. The numbers here are for the site C2, on which the defect costs least in r²SCAN, to within 0.05 eV, at a charge of 0.", "VASP then relaxed the perfect cell and four of the defect's structures in HSE06, on the same lattice. The perfect cell's atoms hardly moved. The valence-band top is the perfect cell's highest level, moved by r²SCAN's step from its k-point to the true top, and the gap of 2.9 eV is HSE06's by our DFT code.", "With r²SCAN, VASP also relaxed the states that are stable or nearly so in a larger supercell, of 228 atoms whose images lie 13.4 Å apart, and corrected them likewise. That changed their energies by +0.11 eV at 0 and −0.06 eV at −1. HSE06 wasn't run in that cell, and its energies at those charges are given the same changes. A still larger cell might move a level by up to as much again, either way.", "Not every state passed its checks in the larger supercell: at a charge of +1, a carrier that was held in the first cell didn't stay localised there. So that cell gives no settled energy at a charge of +1. Any figure for that charge is only rough, and takes its change from the nearest states that passed, as +0.11 eV at +1. That leaves the list of stable charges and the level (+1/0) unsettled.", "As the Fermi level rises through the gap, the defect's charge seems to go from +1 to 0, then −1. (+1/0) isn't settled, and came out 0.17 eV above the valence-band top and 2.74 eV below the conduction-band bottom. (0/−1) lies 0.74 eV above the valence-band top and 2.18 eV below the conduction-band bottom.", "At a charge of −1, it has 4 Si at 1.91 Å, where C had 4 Si at 1.89 Å. At a charge of 0, with one unpaired electron and 32% of the atoms' spin on one B, it has 4 Si at 1.93 to 2.01 Å, where C had 4 Si at 1.89 Å. At a charge of +1, it has 4 Si at 1.93 to 2.18 Å, where C had 4 Si at 1.89 Å.", "The defect's own relaxation in HSE06 gained 0.08 eV at +1, 0.02 eV at 0 and 0.00 eV at −1.", "At a charge of 0 the defect can capture an electron from the conduction-band bottom, which frees 2.18 eV. The atoms then move, by 0.8 amu^½ Å in mass-weighted distance, and give 0.48 eV to phonons, so the emission peaks at 1.70 eV. Of that relaxation, 0.09 eV is the correction for the cell's size, mostly for the ions' polarisation beyond it. The motion and its forces are only those within the cell. By the forces that set off that motion, the phonons' mean energy is 89 meV. That makes the band 0.49 eV wide at half its height in the cold, and 0.50 eV at 300 K. The classical barrier to capture and the Huang–Rhys factor are too sensitive to the small forces that were left on the initial structure to be given. Any error in HSE06's gap passes into these energies. Stiff modes rule the phonons' mean energy, so a Huang–Rhys factor made from it would be a lower bound. In our one test, HSE06 put the emission of C in GaN 0.6 eV too low.", "The levels on the other sites are only for information, and are from r²SCAN's energies in the first supercell, counted from HSE06's valence-band top. On C3 it costs 0.07 eV more in mid-gap, and has (+1/0) at 0.37 eV; (0/−1) at 1.08 eV. On C1 it costs 0.09 eV more in mid-gap, and has (+1/0) at 0.38 eV; (0/−1) at 1.11 eV.", "HSE06 often makes so wide a gap too narrow, by a few tenths of an eV or, in the widest, by over 2 eV, so levels may lie further from one edge or both than is given, and one just inside the true gap may be missed.", "The remaining notes are on the crystal's structure and ground state.", "One structure of this formula that might lie lower, SiC (a second form in space group R3m, with 98 atoms in its primitive cell), went uncalculated, so the energy above the hull may be too low."]}, "run_times": {"this_property": ["Our DFT code, r²SCAN single point (12 atoms, 128 k-points): 3 s on 4 vCPUs (AMD EPYC).", "Our DFT code, HSE06 single point (12 atoms, 128 k-points): 12 s on 16 vCPUs (AMD EPYC).", "Our DFT code, r²SCAN single point with band energies (12 atoms, 200 k-points, bands at 4 k-points): 6 s on 4 vCPUs (AMD EPYC).", "Our DFT code, r²SCAN DFPT Γ-point phonons, permittivity and Born charges with their ground state (12 atoms, 128 k-points, 128-point k-mesh for the density and further k-points of its own for the field's response): 23 s on 16 vCPUs (AMD EPYC).", "pydefect, finite-size charge corrections, 49 runs: 1 to 9 s each on 4 vCPUs (AMD EPYC), summing to 3.1 min.", "Its runs, timed or not, include those on the perfect crystal, and the semilocal search for the defect's structures."]}}